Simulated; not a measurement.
{"formula": "C10H13ClN2O4", "space_group": "P2_1", "property": "refractive index and optical absorption", "method": {"name": "r²SCAN+rVV10 by independent particles, moved to HSE06's gap, without excitons, local fields, phonons or spin–orbit coupling", "program": "dft", "known_error": "In our tests on three crystals of molecules or rare-gas atoms the refractive index was 6 to 9% too high, partly because their relaxed cells are denser than the measured ones."}, "notes": ["Local fields, which are strong in a molecule or a molecular ion, would lower the index most along its bonds, and can halve the birefringence, though they hardly changed a carbonate's.", "The onsets rest on HSE06's gap, which is too narrow in such crystals, and leave out excitons, which lower a real edge and so take back much of that error, or reverse it. In our two tests, that gap lay 0.3 and 0.4 eV above the measured edge of absorption.", "The remaining notes are on the crystal's structure and ground state.", "In a crystal of molecules, the gap in r²SCAN+rVV10 was typically 35 to 45% narrower than by G₀W₀ in our tests."], "structure": {"cell": {"a": 4.719, "b": 8.148, "c": 15.039, "beta": 97.14}, "sites": [["C", "2a", 0.0117, 0, 0.2859], ["C", "2a", 0.0082, 0.5933, 0.5627], ["C", "2a", 0.0663, 0.5951, 0.875], ["C", "2a", 0.1051, 0.1047, 0.357], ["C", "2a", 0.103, 0.7748, 0.8531], ["C", "2a", 0.1366, 0.0113, 0.1993], ["C", "2a", 0.1997, 0.3837, 0.7041], ["C", "2a", 0.2179, 0.4766, 0.5547], ["C", "2a", 0.3172, 0.3711, 0.6245], ["C", "2a", 0.3411, 0.9594, 0.7684], ["H", "2a", 0.0613, 0.1716, 0.4938], ["H", "2a", 0.147, 0.9701, 0.0308], ["H", "2a", 0.1086, 0.6038, 0.0129], ["H", "2a", 0.1798, 0.8881, 0.1754], ["H", "2a", 0.1409, 1.0007, 0.7311], ["H", "2a", 0.2087, 0.1709, 0.0321], ["H", "2a", 0.2706, 0.1943, 0.3497], ["H", "2a", 0.2731, 0.3035, 0.7599], ["H", "2a", 0.2716, 0.5318, 0.8834], ["H", "2a", 0.3385, 0.0784, 0.2087], ["H", "2a", 0.4051, 0.0396, 0.8253], ["H", "2a", 0.4811, 0.2816, 0.6157], ["H", "2a", 0.5071, 0.9516, 0.7246], ["O", "2a", 0.047, 0.3831, 0.1235], ["O", "2a", 0.2327, 0.5505, 0.4072], ["O", "2a", 0.3057, 0.7938, 0.8004], ["O", "2a", 0.4698, 0.8653, 0.5352], ["N", "2a", 0.0528, 0.0831, 0.0388], ["N", "2a", 0.335, 0.4635, 0.4701], ["Cl", "2a", 0.4807, 0.7764, 0.0479]], "relaxed_in": "r²SCAN+rVV10", "starting_structure": "a measured one from the Crystallography Open Database"}, "values": {"refractive_index_at_long_wavelengths": 1.72, "electronic_permittivity": 2.95, "refractive_index_at_589_nm": 1.76, "refractive_index_at_589_nm_by_polarisation": {"at 32° from a": 1.66, "along b": 1.7, "at 24° from c": 1.92}, "birefringence_at_long_wavelengths": 0.208, "birefringence_at_589_nm": 0.259, "abbe_number": 19, "onset_of_direct_absorption_at_1_per_μm_eV": 3.74, "onset_above_band_gap_eV": 0.14, "onset_of_direct_absorption_at_10_per_μm_eV": 3.84, "direct_absorption_at_589_nm_per_μm": 0, "efficiency_of_an_ideal_solar_cell_0.5_μm_thick_by_direct_absorption_percent": 0.4}, "ground_state": {"method": "r²SCAN+rVV10", "program": "dft", "energy_above_hull_meV_per_atom": 299, "magnetic_order": "none"}, "notes_on_the_results": {"notes": ["Every transition is moved up by 0.97 eV, which makes the least direct gap 3.63 eV, as in HSE06. The band gap in HSE06 is 3.60 eV, and without phonons nothing is absorbed between the two.", "The transition across r²SCAN+rVV10's least direct gap, at Γ, is forbidden or nearly so: its Kane energy 2|p|²/m is under 0.01 eV. The first transition at that point whose mean Kane energy is 1 eV or more lies 2.91 eV higher.", "Some polarisation reaches 1 per μm at 3.73 eV, and at 4.15 eV all of them do, a spread of 0.42 eV. The first polarisation lies at 24° from c and the last along b, 90° apart.", "Up to 11 eV, the mean ε₂, smoothed by 0.1 eV, has peaks of 2.3 at 4.4 eV, 2.1 at 5.6 eV, 2.3 at 6.8 eV and 1.1 at 8.0 eV.", "The remaining notes are on the crystal's structure and ground state.", "Its volume ends 6% smaller than in the measured structure from which it began. The calculation leaves out thermal and zero-point expansion."]}, "run_times": {"this_property": ["HSE06 single point with band energies (60 atoms, 20 k-points, bands at 7 k-points): 81 s on 32 vCPUs (Intel Xeon).", "r²SCAN+rVV10 single point with independent-particle optics (60 atoms, 36 k-points, 18-point k-mesh for the optics, 236 bands, k·p interpolation between the k-points): 68 s on 16 vCPUs (Intel Xeon).", "r²SCAN+rVV10 single point with independent-particle optics (60 atoms, 36 k-points, 1 k-point for the optics, 83 empty bands): 65 s on 16 vCPUs (Intel Xeon).", "Together these used 79 vCPU-minutes."]}}